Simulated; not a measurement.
{"formula": "Ba4PtCuZn2", "space_group": "Amm2", "property": "plasma frequency and Fermi velocity", "method": {"name": "r²SCAN+rVV10", "program": "The DFT code and BoltzTraP2 26.3.1", "known_error": "In our tests on 28 metals, its plasma frequencies missed the measured ones by 13% in the median and were mostly too high, most of all in the magnets Fe and FeSn, at 1.7 and 2.6 times the measured."}, "notes": ["BoltzTraP2 interpolated the bands from 1163 irreducible k-points. The sums over the Fermi surface are at 300 K, without spin–orbit coupling. The plasma frequency is Drude's, unscreened. All electrons are taken to have one mean free path λ, which isn't calculated. Correlations that make electrons heavier are left out.", "These are the figures of the magnetic order that is given, and can change much with that order."], "caution": "The crystal's structure or ground state is in some doubt; see the notes after the results.", "structure": {"cell": {"a": 16.737, "b": 4.521, "c": 7.726}, "sites": [["Ba", "4c", 0.1256, 0, 0], ["Ba", "4c", 0.3718, 0, 0.3047], ["Pt", "2a", 0, 0, 0.6704], ["Cu", "2b", 0.5, 0, 0.6372], ["Zn", "2a", 0, 0, 0.3348], ["Zn", "2b", 0.5, 0, 0.9716]], "relaxed_in": "r²SCAN+rVV10", "starting_structure": "a calculated one from the Open Quantum Materials Database"}, "values": {"plasma_frequency_eV": 1.98, "rms_fermi_velocity_1e5_m_per_s": 2.64, "resistivity_times_mean_free_path_1e-16_ohm_m2": 37.9, "lowest_plasma_frequency_eV": 1.37, "highest_plasma_frequency_eV": 2.33, "resistivity_times_mean_free_path_along_best_axis_1e-16_ohm_m2": 29.1, "resistivity_times_mean_free_path_along_worst_axis_1e-16_ohm_m2": 66.3}, "ground_state": {"method": "r²SCAN+rVV10", "program": "dft", "energy_above_hull_meV_per_atom": 18, "magnetic_order": "antiferromagnetic", "kind_of_order_is_decided_in_this_method": false}, "notes_on_the_results": {"notes": ["The plasma frequency is 2.33 eV along b, 2.13 along c and 1.37 along a, with a root mean square of 1.98. On their own k-mesh, these sums have 0.79 states per eV and atom at the Fermi level.", "The resistivity times λ is 29.1 × 10⁻¹⁶ Ω m² along b, 33.8 along c and 66.3 along a, with a harmonic mean of 37.9.", "The remaining notes are on the crystal's structure and ground state.", "The crystal's relaxation began in space group P-6m2 with 8 atoms in the primitive cell, and didn't keep that symmetry.", "The magnetic order is undecided, since the lowest states are too close to rank with confidence. Each spin is spread over several atoms or lies between them. The spin density's absolute value adds up to 1.21 μB per formula unit, and the moments within atomic spheres, without their signs, to 0.08. The state that counts as parallel spins has a net moment of 0.35 μB per formula unit, though part of that state's own spin density is opposed, so that its absolute value adds up to 1.06. DFT often gives a metal weak moments that the real one lacks, so this one's may not be real.", "A further run with spin–orbit coupling ended with markedly other moments than the ground state's, which may or may not be the coupling's doing."]}, "run_times": {"this_property": ["r²SCAN+rVV10 single point with band energies, 11 runs (16 atoms, 288 k-points, spin-polarised): from 5.0 min (bands at 176 k-points) to 19 min (bands at 523 k-points) on 16 vCPUs (Intel Xeon), summing to 1.7 h.", "BoltzTraP2, band interpolation and Boltzmann transport, 5 runs (16 atoms, 20 bands): from 4 s (80 irreducible k-points) to 13 s (1,163 irreducible k-points) on 16 vCPUs, summing to 34 s.", "Together these used 27 vCPU-hours."]}}